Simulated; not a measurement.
{"formula": "V3O5F", "space_group": "P2_1", "property": "band gap", "method": {"name": "HSE06, without phonons or spin–orbit coupling", "program": "dft", "known_error": "In our tests on seven magnetic oxides of Ti or V, HSE06's gap was 0.9 to 2.2 eV wider than the measured one."}, "notes": ["The least direct gap is taken within one spin.", "HSE06 can hold up moments and open a false gap in a compound that is really a metal, as many with one d electron or a mixed valence are.", "Coordinates of k are in the reciprocal axes of the conventional cell.", "The remaining notes are on the crystal's structure and ground state.", "r²SCAN+U can choose the wrong magnetic order, or give one to a crystal that really has none."], "caution": "The crystal's structure or ground state is in some doubt; see the notes after the results.", "values": {"band_gap_eV": 1.08, "gap_type": "indirect", "valence_top_at": "zone-boundary point k = (0.5, 0, −0.5)", "conduction_bottom_at": "zone-boundary point k = (0, 0, 0.5)", "least_direct_gap_eV": 1.29, "least_direct_gap_at": "zone-boundary point k = (0.5, 0, −0.5)", "sizes_of_the_largest_moments_within_atomic_spheres_μB": {"V": 1.5}}, "structure": {"cell": {"a": 5.436, "b": 4.513, "c": 7.51, "beta": 92.79}, "sites": [["V", "2a", 0.0704, 0, 0.3377], ["V", "2a", 0.2502, 0.4624, 0.9794], ["V", "2a", 0.4133, 0.9526, 0.6612], ["O", "2a", 0.0539, 0.1648, 0.1048], ["O", "2a", 0.1142, 0.7556, 0.56], ["O", "2a", 0.2074, 0.2638, 0.7669], ["O", "2a", 0.3815, 0.1428, 0.4284], ["O", "2a", 0.4498, 0.7556, 0.9098], ["F", "2a", 0.277, 0.6584, 0.2325]], "relaxed_in": "r²SCAN+U (U = 1 eV on V)", "starting_structure": "a calculated one from the Materials Project"}, "ground_state": {"method": "r²SCAN+U", "program": "dft", "energy_above_hull_meV_per_atom": 11, "band_gap_eV": 0.0, "magnetic_order": "ferromagnetic"}, "notes_on_the_results": {"notes": ["Both edges belong to the majority spin.", "The structure was relaxed as a metal's, since r²SCAN+U leaves it no gap.", "The remaining notes are on the crystal's structure and ground state.", "The crystal lies 11 meV per atom above another structure of this formula, one from the Materials Project in space group Pmn2_1.", "The crystal comes out as a metal with its U, which suits insulators: a U favours moments, and an order of charges or orbitals that would open a gap can be missed."]}, "run_times": {"this_property": ["HSE06 single point with band energies, 2 runs (18 atoms, 80 k-points, spin-polarised): 2.3 min (bands at 5 k-points) and 2.4 min (bands at 8 k-points) on 16 vCPUs (AMD EPYC)."]}}